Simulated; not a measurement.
{"formula": "Y2ScPtGa3Ge2", "space_group": "Amm2", "property": "orbital make-up of the electronic states", "method": {"name": "r²SCAN, with Löwdin's projections of the states", "program": "our DFT code", "known_error": "In our tests on 61 crystals, our DFT code and VASP agreed within 0.05 eV on a centre and 1 point on a share nine times in ten, but another choice of orbitals often changes a share by 10 to 60% of itself, and typically moves a centre by 0.1 eV, or by 0.3 for an early metal's d and 0.7 for a metal's p."}, "notes": ["Our DFT code projects the states on free atoms' orbitals, made orthogonal by Löwdin's method, and our own script averages over energy, so counts and shares are approximate.", "A shell's centre is the mean energy of the middle 80% of its filled states, over all its element's atoms, and its marks are the means around their 10% and 90% points. Its count includes its share of the bonds, so a formally empty shell has one too.", "Energies are from the Fermi level, and states are counted down to −12 eV, or −17 for Y 4d, Sc 3d, Ga 4s, Ga 4p, Ge 4s and Ge 4p. A shell may have gaps between its marks, so its centre is a mean and needn't be a level. Weight in a distant band can pull a mark far out, and the centre too.", "Densities of states are of both spins, and are converged to about 5%, except beside narrow peaks and in dips. Those at the Fermi level are averaged over about 0.1 eV, so beside a steep edge they take in its tail.", "The rest of the states lies in shells that aren't named, such as most elements' outer s, or in no orbital, as between the atoms. Most metals' empty p shells aren't projected on, so their neighbours' counts and shares take in part of that weight.", "The d shells of Y and Sc are wide enough to take in part of the neighbours' states, so their weight in the filled states and at the Fermi level can be too high.", "These states are calculated without spin–orbit coupling, which would split Pt 5d."], "values": {"filled_shells": {"Y 4d": {"electrons_per_atom": 2.2, "centre_eV": -3.0, "lower_mark_eV": -8.0, "upper_mark_eV": -0.4}, "Sc 3d": {"electrons_per_atom": 1.8, "centre_eV": -2.36, "lower_mark_eV": -6.6, "upper_mark_eV": -0.3}, "Pt 5d": {"electrons_per_atom": 8.9, "centre_eV": -4.34, "lower_mark_eV": -5.8, "upper_mark_eV": -2.8}, "Ga 4s": {"electrons_per_atom": 1.1, "centre_eV": -7.21, "lower_mark_eV": -10.5, "upper_mark_eV": -2.2}, "Ga 4p": {"electrons_per_atom": 2.2, "centre_eV": -4.02, "lower_mark_eV": -9.0, "upper_mark_eV": -1.1}, "Ge 4s": {"electrons_per_atom": 1.3, "centre_eV": -9.19, "lower_mark_eV": -10.8, "upper_mark_eV": -4.7}, "Ge 4p": {"electrons_per_atom": 3.0, "centre_eV": -3.27, "lower_mark_eV": -6.6, "upper_mark_eV": -1.6}}, "states_at_the_fermi_level_per_eV_per_atom": 0.46, "mean_states_per_eV_per_atom_in_ranges_from_the_fermi_level": {"−1.5 to 0 eV": 0.29, "−0.3 to 0 eV": 0.44, "0 to 0.3 eV": 0.49, "0 to 1.5 eV": 0.58}, "shares_at_the_fermi_level_percent": {"Y 4d": 30, "Ga 4p": 19, "Sc 3d": 18, "Ge 4p": 9, "Pt 5d": 9, "Ga 4s": 7, "Ge 4s": 3, "the rest": 5}, "states_at_the_fermi_level_per_eV_per_atom_of_its_element": {"Y 4d": 0.63, "Sc 3d": 0.75, "Pt 5d": 0.36, "Ga 4s": 0.1, "Ga 4p": 0.27, "Ge 4s": 0.059, "Ge 4p": 0.18}}, "structure": {"cell": {"a": 4.166, "b": 11.656, "c": 7.08}, "sites": [["Y", "4d", 0, 0.2061, 0], ["Sc", "2a", 0, 0, 0.3773], ["Pt", "2a", 0, 0, 0.7623], ["Ga", "2b", 0.5, 0, 0.0133], ["Ga", "4e", 0.5, 0.1215, 0.6683], ["Ge", "4e", 0.5, 0.1585, 0.2903]], "relaxed_in": "r²SCAN", "starting_structure": "a calculated one from the Open Quantum Materials Database"}, "ground_state": {"method": "r²SCAN", "program": "our DFT code", "energy_above_hull_meV_per_atom": 14, "magnetic_order": "none"}, "notes_on_the_results": {"notes": ["Within 1.5 eV of the Fermi level the density of states, per eV and atom and averaged over about 0.1 eV, is highest (0.92) at +1.10 eV. Within 1.5 eV of the Fermi level it is lowest (0.15) at −0.85 eV."]}, "run_times": {"this_property": ["Our DFT code, r²SCAN single point with density of states (9 atoms, 324 k-points, 1,936-point k-mesh for the density of states): 40 s on 16 vCPUs (AMD EPYC)."]}}